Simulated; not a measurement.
{"formula": "Lu0.875Y0.125VO3", "space_group": "Pnma", "property": "random alloy", "of": {"alloy": "Lu1-xYxVO3", "x": 0.125}, "method": {"name": "r²SCAN+U (U = 1 eV on V) on a special quasirandom cell of 80 atoms, at 0 K and without the entropy of mixing; the gap is HSE06's without spin–orbit coupling, from that cell's highest filled level to its lowest empty one", "program": "The DFT code, and icet 4.0 for the arrangement", "known_error": "In our tests on seven magnetic oxides of Ti or V, HSE06's gap was 0.9 to 2.2 eV wider than the measured one."}, "notes": ["The gap is that of one small arrangement, whose outermost levels may lie on a few atoms, so it can differ in a larger cell.", "In our tests two codes' mixing energies differed by up to 1.3 meV per atom, which here would be 0.06 eV in the interaction parameter.", "r²SCAN+U can choose the wrong magnetic order for an end member, or give one to a crystal that really has none.", "The cell holds only 2 Y atoms, so it is a rough stand-in for a random alloy."], "values": {"band_gap_eV": 2.46, "mixing_energy_meV_per_atom": 0.6, "interaction_parameter_eV_per_shared_site": 0.028, "formation_energy_eV_per_atom": -3.258, "net_spin_moment_μB_per_atom": 0.4, "mean_sizes_of_spin_moments_in_atomic_spheres_μB": {"V": 1.52}, "density_g_per_cm3": 7.95, "volume_Å3_per_atom": 10.99, "volume_above_vegards_law_percent": 0.0}, "structure": {"cell": {"a": 5.64, "b": 7.486, "c": 5.205}, "sites": [[{"Lu": 0.875, "Y": 0.125}, "4c", 0.0734, 0.25, 0.4787], ["V", "4a", 0, 0, 0], ["O", "4c", 0.4502, 0.25, 0.6239], ["O", "8d", 0.1867, 0.5611, 0.6917]], "relaxed_in": "r²SCAN+U", "starting_structure": "one between the relaxed LuVO3 and YVO3, both begun in the structure of LuVO3, which is a calculated one from the Materials Project"}, "ground_state": {"method": "r²SCAN+U", "program": "dft", "energy_above_hull_meV_per_atom": 1}, "notes_on_the_results": {"notes": ["The cell's spins were started in the ferromagnetic order that was found for LuVO3, but any on Y as they lie in YVO3, with its ions' orbitals filled as in the end members. No other start was tried, so a lower state may exist, and a real alloy's spins may be disordered. The mixing energy is taken from each end member's own lowest state, which for YVO3 is ferromagnetic.", "The structure is the supercell's average, in LuVO3's symmetry, and the atoms lie up to 0.04 Å from its sites. A learned potential took the relaxation's first steps, and DFT finished it.", "The formation energy is relative to hcp Lu (ferromagnetic in r²SCAN, unlike the real metal; the moments lower that metal by about 25 meV per Lu atom), hcp Y (ferromagnetic in r²SCAN, unlike the real metal; the moments lower that metal by about 40 meV per Y atom), V's fitted energy and O₂'s fitted energy."]}, "run_times": {"this_property": ["r²SCAN+U single point, 14 runs (20 atoms): from 8 s (24 k-points, spin-polarised, light settings) to 52 s (180 k-points, spin-polarised) on 4 vCPUs, summing to 6.1 min.", "r²SCAN+U single point, 17 runs (spin-polarised): from 15 s (20 atoms, 54 k-points, light settings) to 63 s (40 atoms, 96 k-points) on 16 vCPUs (AMD EPYC), summing to 8.3 min.", "r²SCAN+U search for the lowest filling of the orbitals, 4 runs (20 atoms, 18 k-points, spin-polarised, light settings): 44 s to 20 min each on 4 vCPUs, summing to 37 min.", "r²SCAN+U relaxation (20 atoms, 90 k-points, spin-polarised, 9 steps): 2.0 min on 4 vCPUs (AMD EPYC 9R45).", "r²SCAN+U relaxation, 2 runs (spin-polarised, 4 steps): 45 s (20 atoms, 192 k-points) and 65 s (40 atoms, 3×3×3 k-mesh) on 16 vCPUs (AMD EPYC).", "r²SCAN+U single point with band energies, 3 runs (20 atoms, 192 k-points, spin-polarised): from 30 s (bands at 7 k-points) to 2.5 min (bands at 74 k-points) on 4 vCPUs, summing to 4.3 min.", "The learned potential PET-OMat, first guess at the structure, which DFT may not use (20 atoms): 9 s on 4 vCPUs (Intel Xeon).", "r²SCAN+U single point, 10 runs (20 atoms): from 9 s (90 k-points, light settings) to 67 s (90 k-points, spin-polarised, light settings) on 4 vCPUs (AMD EPYC), summing to 6.9 min.", "r²SCAN+U single point, 24 runs (spin-polarised): from 17 s (20 atoms, 90 k-points, light settings) to 6.6 min (80 atoms, 48 k-points) on 16 vCPUs, summing to 29 min.", "r²SCAN+U relaxation, 4 runs (spin-polarised): from 31 s (20 atoms, 36 k-points, 8 steps) to 9.0 min (80 atoms, 3×3×3 k-mesh, 6 steps) on 16 vCPUs (AMD EPYC), summing to 11 min.", "r²SCAN+U single point with band energies, 5 runs (spin-polarised): from 15 s (20 atoms, 200 k-points, bands at 24 k-points) to 10 min (80 atoms, 48 k-points, bands at 38 k-points) on 16 vCPUs (AMD EPYC), summing to 31 min.", "The learned potential PET-OMat, relaxations of the shaken end members, with the choice of their supercell (80 atoms): 58 s on 4 vCPUs (AMD EPYC).", "icet and the learned potential PET-OMat, search for a special quasirandom structure, and its relaxation to start DFT from (80 atoms): 28 s on 4 vCPUs (Intel Xeon).", "HSE06 single point with band energies (80 atoms, 8 k-points, bands at 3 k-points, spin-polarised): 8.9 min on 32 vCPUs (AMD EPYC).", "Together these used 30 vCPU-hours.", "Its runs, timed or not, include those on its pure end members."]}}